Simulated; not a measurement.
{"material": "amorphous SiO₂/largely crystalline HfO₂ with an oxide layer of 75% Lu and 25% Sc", "family": "dipole layers between amorphous silica and largely crystalline hafnia", "design": {"dopant": "Sc", "codopant": "Lu", "share": 75}, "added_cations_1e14_per_cm2": {"Lu": 5.44, "Sc": 1.81}, "method": "Learned potentials made this structure. NEP89 quenched the two films, and PET-MAD relaxed them, and then, with every mass set to 25 u, melted the middle of the stack at 5000 K, held it at 3200 K for 4.5 ps, cooled it to 1400 K in 9 ps and then to 100 K, and relaxed it. r²SCAN at 500 eV (PAW, Γ point, dipole correction) then relaxed it for up to 12 steps, towards 0.12 eV/Å. Atoms tagged 0 stayed where the potentials put them, and those tagged 2 moved as one body. The undoped stacks' and crystalline oxides' values were calculated beforehand in the DFT code, with the same PAW files. A threshold shift is the vacuum step of a blank, which is the same stack with a layer of HfO₂, less this stack's.", "check_against_measurements": "This method missed its check: for six elements, differences between mean shifts were 0.32 V off, where 0.25 was allowed and predicting no change gives 0.44. That supports a large change's direction, and not its size. The other quantities are unchecked. No measured shift was compared for Lu. Measured with Sc alone, in other stacks: −0.05 V for a whole film of its oxide, with fixed charge taken out (Adachi et al., ECS Transactions 11(4), 157, 2007).", "limits": "There is no silicon channel, gate metal or fixed charge, and the layer was put at the interface by hand. The potentials have no explicit long-range electrostatics. PET-MAD's energies favour large dipoles more than r²SCAN's do, so it probably exaggerates differences between layers. The slab's free faces can set its gap. The melt's height is fixed by an assumed volume for each oxide, which the added thickness mostly repeats.", "note": "This is one small glass. Its step scatters from glass to glass by 0.6 to 1.2 V, depending on the layer, so only the mean of many is a prediction. A state's shares are as the DFT code divides it among the atoms, and another division would give other shares.", "zero_of_the_shifts": "The blank only adds HfO₂ to HfO₂, which should shift nothing, yet its vacuum step lies 0.26 ± 0.05 V from that of the stack with no layer, for an unknown cause. So the zero of these shifts is unsure by about that much, and those from the blank were mostly more negative than the measured ones. This layer's mean shift is negative from the blank and positive from the stack with no layer, so the calculation doesn't show which way it moves a threshold.", "threshold_shift_of_all_cells_V": {"mean": -0.256, "standard_error": 0.078, "cells": 124, "mean_from_the_stack_with_no_layer": 0.012}, "r2SCAN": {"vacuum_step_hafnia_less_silica_eV": -0.514, "slab_gap_eV": 4.222, "highest_filled_state_shares": {"Si": 0.0, "O": 0.96, "Hf": 0.04, "Lu": 0.0, "Sc": 0.0}, "lowest_empty_state_shares": {"Si": 0.0, "O": 0.42, "Hf": 0.56, "Lu": 0.01, "Sc": 0.01}, "threshold_shift_V": -0.89, "largest_force_left_eV_per_angstrom": 0.842, "dopants": {"Lu": {"effective_coordination_number": 5.1, "oxygen_bond_angstrom": 2.183, "share_of_its_oxygens_on_Si": 0.55, "share_of_its_oxygens_on_Hf": 0.55}, "Sc": {"effective_coordination_number": 5.58, "oxygen_bond_angstrom": 2.131, "share_of_its_oxygens_on_Si": 0.55, "share_of_its_oxygens_on_Hf": 0.45}}, "Si_O_Si_bridges": 40, "oxygens_on_one_Si": 16, "O_O_bonds": 0}, "structure_from_the_learned_potentials": {"cell_angstrom": [10.5, 10.5, 29.0], "elements": "Si O Si O O Si Si O Si O O O O Si O Si O O O O Si O Si O O Si Si Si O O O O Si O O Si O O O Si O O O Si O Si O O O O O O O Si Si O O O O O O O Si Si Si O Si O O Si O O O Hf O O O Hf Hf O Hf O O O O O O O O O O Hf O O O Hf O O O Hf O O O O O Hf O O O Hf O Hf O Hf Hf O Hf O O O O O Hf Hf O Hf Hf O O O Hf O Hf Hf O O Hf O O O Hf O Hf Hf Lu O Lu O O Sc O O O Lu O Lu Lu Lu Sc O O O O O", "tags": "00001100011011111111101000011110101011010100110101001100111000000000110012211121221212212221111111212211222122122122121112221111221221122122211111111111111111111111", "positions_angstrom": [[4.75, 7.036, 8.795], [2.42, 5.132, 6.049], [0.911, 1.338, 6.314], [9.968, 1.146, 5.545], [10.161, 8.361, 9.785], [7.159, 5.428, 9.465], [4.015, 5.354, 6.427], [6.361, 6.863, 9.005], [9.177, 10.267, 5.978], [0.766, 3.918, 10.708], [2.175, 1.817, 11.075], [8.077, 5.046, 8.148], [0.912, 6.829, 13.657], [3.639, 1.216, 10.735], [5.929, 4.435, 9.978], [8.43, 6.314, 16.113], [4.322, 0.948, 9.279], [0.133, 2.044, 12.754], [3.522, 10.172, 11.315], [2.236, 8.616, 9.593], [1.735, 4.643, 9.601], [4.184, 5.686, 8.036], [3.227, 8.625, 10.877], [8.884, 2.545, 8.26], [4.571, 6.675, 5.638], [6.017, 2.934, 6.402], [1.333, 4.062, 6.642], [7.13, 0.134, 11.446], [3.721, 9.791, 14.701], [4.618, 2.453, 11.277], [0.072, 10.237, 14.447], [9.097, 10.41, 7.618], [0.772, 6.456, 15.238], [2.568, 8.235, 5.658], [2.829, 7.796, 12.194], [8.727, 3.839, 7.286], [7.726, 8.027, 19.884], [6.884, 0.861, 9.992], [7.56, 3.459, 6.197], [1.284, 2.911, 11.944], [10.188, 4.301, 6.649], [7.442, 1.293, 12.475], [1.618, 2.688, 5.808], [0.97, 7.788, 9.01], [1.249, 6.192, 9.314], [9.994, 9.652, 10.789], [4.386, 8.223, 7.734], [0.576, 9.575, 11.93], [6.209, 0.022, 7.654], [9.889, 0.598, 10.0], [0.701, 8.116, 7.476], [10.209, 9.089, 5.457], [8.369, 9.487, 11.238], [10.456, 1.364, 14.268], [6.171, 10.5, 6.024], [0.667, 1.459, 7.914], [7.956, 5.917, 10.742], [3.437, 1.702, 17.031], [4.482, 7.668, 10.289], [5.818, 1.536, 5.562], [7.659, 10.104, 5.448], [1.819, 3.884, 8.164], [4.148, 8.184, 6.112], [5.887, 1.155, 8.763], [1.2, 8.951, 6.172], [4.926, 4.071, 6.009], [9.696, 1.158, 8.504], [5.078, 9.391, 5.522], [5.855, 1.487, 16.192], [4.634, 4.066, 10.935], [1.77, 10.483, 6.184], [5.759, 2.565, 7.972], [2.145, 8.266, 19.884], [4.595, 2.734, 23.128], [0.595, 9.738, 21.54], [3.051, 4.54, 19.915], [10.202, 9.479, 17.816], [1.283, 8.299, 17.979], [7.261, 7.984, 22.025], [2.106, 3.852, 12.99], [4.598, 6.233, 23.127], [3.452, 0.985, 23.55], [7.057, 4.816, 19.903], [5.894, 7.983, 23.497], [2.925, 0.907, 19.872], [0.597, 6.236, 21.539], [5.846, 9.737, 21.541], [8.953, 1.486, 14.973], [0.642, 4.484, 23.494], [8.371, 2.734, 21.736], [8.374, 6.235, 21.734], [8.727, 6.192, 19.49], [5.421, 6.046, 17.787], [6.846, 9.95, 14.794], [1.811, 3.528, 17.804], [5.021, 5.452, 19.629], [4.463, 4.513, 15.819], [9.835, 1.259, 19.057], [8.702, 4.485, 23.547], [6.271, 8.142, 18.108], [5.843, 2.736, 21.541], [3.454, 7.986, 23.549], [10.458, 6.926, 18.831], [4.872, 7.663, 19.561], [0.592, 2.734, 21.537], [9.847, 2.734, 23.124], [3.451, 4.485, 23.552], [1.047, 2.036, 15.182], [5.893, 4.484, 23.497], [9.85, 9.734, 23.128], [7.8, 3.103, 17.628], [9.846, 6.234, 23.125], [0.645, 0.986, 23.497], [6.143, 3.473, 16.655], [2.01, 4.485, 22.024], [3.124, 9.736, 21.737], [3.941, 6.405, 16.373], [5.846, 6.234, 21.54], [4.633, 4.94, 12.294], [2.88, 9.53, 17.705], [2.066, 5.443, 15.368], [8.704, 0.987, 23.552], [4.597, 9.735, 23.126], [7.26, 0.985, 22.026], [5.005, 3.544, 18.492], [8.817, 10.046, 19.296], [7.078, 1.426, 14.411], [7.492, 0.994, 19.939], [3.121, 2.736, 21.739], [3.124, 6.234, 21.737], [3.259, 2.611, 18.862], [5.894, 0.986, 23.499], [2.01, 0.984, 22.022], [4.378, 10.48, 16.517], [7.997, 6.653, 17.682], [8.372, 9.735, 21.744], [2.012, 7.985, 22.023], [5.265, 9.955, 18.343], [8.703, 7.982, 23.551], [0.644, 7.986, 23.496], [7.259, 4.485, 22.023], [9.735, 4.427, 19.5], [3.746, 9.501, 19.617], [8.59, 2.689, 19.347], [5.896, 5.302, 13.971], [6.403, 3.274, 14.499], [1.637, 8.988, 13.701], [1.097, 7.925, 15.89], [6.529, 7.178, 13.179], [5.472, 8.664, 14.109], [2.489, 6.529, 17.748], [7.274, 5.279, 15.684], [8.502, 7.715, 15.359], [2.463, 3.292, 15.782], [5.198, 8.181, 16.333], [6.944, 7.705, 11.266], [1.235, 5.202, 18.914], [8.956, 9.632, 15.918], [2.739, 5.828, 13.14], [4.168, 6.736, 14.358], [9.987, 5.719, 15.943], [3.233, 4.57, 10.24], [6.009, 9.592, 11.971], [7.699, 9.607, 17.713]]}, "structure_after_r2SCAN": {"cell_angstrom": [10.5, 10.5, 29.0], "elements": "Si O Si O O Si Si O Si O O O O Si O Si O O O O Si O Si O O Si Si Si O O O O Si O O Si O O O Si O O O Si O Si O O O O O O O Si Si O O O O O O O Si Si Si O Si O O Si O O O Hf O O O Hf Hf O Hf O O O O O O O O O O Hf O O O Hf O O O Hf O O O O O Hf O O O Hf O Hf O Hf Hf O Hf O O O O O Hf Hf O Hf Hf O O O Hf O Hf Hf O O Hf O O O Hf O Hf Hf Lu O Lu O O Sc O O O Lu O Lu Lu Lu Sc O O O O O", "tags": "00001100011011111111101000011110101011010100110101001100111000000000110012211121221212212221111111212211222122122122121112221111221221122122211111111111111111111111", "positions_angstrom": [[4.75, 7.036, 8.795], [2.42, 5.132, 6.049], [0.911, 1.338, 6.314], [9.968, 1.146, 5.545], [10.195, 8.384, 9.831], [7.186, 5.441, 9.469], [4.015, 5.354, 6.427], [6.361, 6.863, 9.005], [9.177, 10.267, 5.978], [0.841, 4.053, 10.748], [2.236, 1.949, 11.087], [8.077, 5.046, 8.148], [1.068, 7.012, 13.552], [3.671, 1.295, 10.751], [5.98, 4.42, 9.932], [8.68, 6.748, 15.892], [4.342, 0.964, 9.303], [0.252, 2.284, 12.785], [3.475, 10.251, 11.304], [2.238, 8.666, 9.537], [1.797, 4.679, 9.585], [4.184, 5.686, 8.036], [3.256, 8.714, 10.791], [8.884, 2.545, 8.26], [4.571, 6.675, 5.638], [6.017, 2.934, 6.402], [1.333, 4.062, 6.642], [7.182, 0.259, 11.413], [3.763, 9.974, 14.534], [4.681, 2.507, 11.286], [0.82, 10.795, 14.601], [9.097, 10.41, 7.618], [0.977, 6.742, 15.139], [2.568, 8.235, 5.658], [2.897, 7.893, 12.1], [8.727, 3.839, 7.286], [8.214, 8.485, 19.675], [6.949, 0.954, 9.946], [7.56, 3.459, 6.197], [1.415, 3.083, 11.967], [10.188, 4.301, 6.649], [7.569, 1.373, 12.452], [1.618, 2.688, 5.808], [0.97, 7.788, 9.01], [1.306, 6.215, 9.28], [10.017, 9.707, 10.807], [4.386, 8.223, 7.734], [0.532, 9.704, 11.994], [6.209, 0.022, 7.654], [9.92, 0.635, 9.998], [0.701, 8.116, 7.476], [10.209, 9.089, 5.457], [8.396, 9.584, 11.216], [10.682, 1.776, 14.353], [6.171, 10.5, 6.024], [0.667, 1.459, 7.914], [7.97, 5.967, 10.734], [3.716, 2.044, 16.699], [4.514, 7.758, 10.239], [5.818, 1.536, 5.562], [7.659, 10.104, 5.448], [1.819, 3.884, 8.164], [4.148, 8.184, 6.112], [5.887, 1.155, 8.763], [1.2, 8.951, 6.172], [4.926, 4.071, 6.009], [9.696, 1.158, 8.504], [5.078, 9.391, 5.522], [6.174, 2.023, 16.134], [4.697, 4.115, 10.913], [1.77, 10.483, 6.184], [5.759, 2.565, 7.972], [2.666, 8.681, 19.695], [5.145, 3.189, 22.913], [1.145, 10.192, 21.324], [3.521, 4.957, 19.697], [10.73, 9.908, 17.818], [1.774, 8.677, 17.861], [7.811, 8.439, 21.81], [2.302, 3.975, 13.006], [5.148, 6.687, 22.912], [4.002, 1.439, 23.335], [7.532, 5.229, 19.683], [6.444, 8.437, 23.282], [3.429, 1.335, 19.63], [1.147, 6.691, 21.324], [6.395, 10.191, 21.326], [9.161, 1.39, 14.926], [1.192, 4.938, 23.279], [8.921, 3.189, 21.521], [8.923, 6.689, 21.519], [9.153, 6.634, 19.267], [5.803, 6.31, 17.584], [6.347, 10.45, 14.711], [2.255, 3.976, 17.577], [5.482, 5.834, 19.46], [4.8, 4.814, 15.531], [10.246, 1.72, 18.803], [9.251, 4.939, 23.332], [6.701, 8.55, 17.818], [6.392, 3.19, 21.326], [4.003, 8.44, 23.334], [10.89, 7.322, 18.63], [5.38, 8.082, 19.302], [1.142, 3.188, 21.322], [10.397, 3.188, 22.909], [4.001, 4.94, 23.337], [0.816, 2.897, 15.28], [6.443, 4.938, 23.282], [10.4, 10.188, 22.913], [8.262, 3.609, 17.388], [10.396, 6.688, 22.91], [1.195, 1.44, 23.281], [6.562, 3.991, 16.515], [2.56, 4.939, 21.808], [3.673, 10.19, 21.522], [4.306, 6.69, 16.195], [6.396, 6.688, 21.325], [4.751, 5.069, 12.205], [3.335, 9.89, 17.495], [2.316, 5.785, 15.272], [9.254, 1.441, 23.337], [5.147, 10.189, 22.911], [7.81, 1.439, 21.811], [5.455, 3.881, 18.317], [9.221, 10.502, 19.118], [7.282, 1.704, 14.4], [7.93, 1.463, 19.723], [3.67, 3.19, 21.524], [3.674, 6.688, 21.522], [3.693, 2.991, 18.536], [6.443, 1.441, 23.284], [2.56, 1.438, 21.807], [4.793, 10.83, 16.213], [8.342, 7.094, 17.476], [8.922, 10.189, 21.528], [2.562, 8.439, 21.808], [5.716, 10.373, 18.028], [9.253, 8.436, 23.336], [1.194, 8.44, 23.28], [7.809, 4.939, 21.808], [10.166, 4.869, 19.334], [4.243, 9.936, 19.371], [9.023, 3.159, 19.108], [6.155, 5.524, 13.759], [6.944, 3.618, 14.297], [1.864, 9.222, 13.626], [1.191, 8.27, 15.759], [6.691, 7.434, 13.053], [5.455, 8.897, 13.873], [2.871, 6.934, 17.539], [7.484, 5.768, 15.481], [8.796, 8.166, 15.161], [2.68, 3.596, 15.516], [5.503, 8.432, 16.134], [7.022, 7.836, 11.129], [1.659, 5.582, 18.762], [9.725, 9.878, 15.914], [2.894, 6.041, 13.099], [4.338, 7.043, 14.174], [10.175, 6.039, 15.798], [3.3, 4.592, 10.198], [6.004, 9.743, 11.837], [8.19, 10.006, 17.469]]}, "run_times": ["melt and quench of 2 cells with the learned potential PET-MAD, 64 runs (164 atoms): 2,024 to 5,140 s each on 4 vCPUs (AMD EPYC, Intel Xeon).", "r²SCAN relaxation, 128 runs (164 atoms): 130 to 1,020 s each on 16 vCPUs (AMD EPYC, Intel Xeon).", "HSE06 single point, 4 runs (164 atoms): 425 to 596 s each on 16 vCPUs (AMD EPYC)."]}